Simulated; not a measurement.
{"formula": "Y2Sc", "space_group": "C2/m", "property": "magnetic moments under pressure", "method": {"name": "r²SCAN, from cells of slightly less and more volume with the shape and atoms relaxed, at 0 K", "program": "dft", "known_error": "In our tests of r²SCAN on three strongly magnetic metals, the net moment's fall with pressure was within 12% of the measured one in two of them, but three times too small in YFe₂, and in 29 crystals whose d ln m/d ln V was 1 or more, another meta-GGA found no magnetic order in half, and typically differed by a factor of two in the rest."}, "notes": ["The remaining notes are on the crystal's structure and ground state.", "r²SCAN can give a metal moments that are too large, or that the real one lacks, and can choose the wrong order."], "caution": "The crystal's structure or ground state is in some doubt; see the notes after the results.", "values": {"log_moment_slope_with_log_volume": 0.36, "hydrostatic_bulk_modulus_GPa": 45.0}, "structure": {"cell": {"a": 12.771, "b": 3.555, "c": 8.316, "beta": 104.11}, "sites": [["Y", "4i", 0.1338, 0, 0.0338], ["Y", "4i", 0.184, 0, 0.6365], ["Sc", "4i", 0.4696, 0, 0.6921]], "relaxed_in": "r²SCAN", "starting_structure": "a calculated one from the Alexandria database"}, "ground_state": {"method": "r²SCAN", "program": "dft", "energy_above_hull_meV_per_atom": 31, "magnetic_order": "antiferromagnetic", "kind_of_order_is_decided_in_this_method": false}, "notes_on_the_results": {"notes": ["With 2% less and more volume (steps of 0.02 in ln V), and the shape and atoms relaxed, in the same magnetic order, the pressure changes by +0.93 and −0.87 GPa, which is a bulk modulus of 45.0 GPa. Each 1% of volume changes a by 0.37%, b by 0.33% and c by 0.32%, and the angles too.", "The integral of the spin density's size, which is 0.51 μB per atom, changes by −0.75% when squeezed and by +0.70% when stretched, so d ln m/d ln V is 0.36.", "The remaining notes are on the crystal's structure and ground state.", "The magnetic order is undecided, since the lowest states are too close to rank with confidence."]}, "run_times": {"this_property": ["r²SCAN relaxation in a fixed cell, 7 runs (12 atoms, 240 k-points, spin-polarised): from 30 s (1 step) to 84 s (4 steps) on 16 vCPUs (AMD EPYC), summing to 7.3 min."]}}